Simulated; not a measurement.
{"material": "amorphous Si₅₄Al₂₈P₁₈ oxide", "family": "silicate glasses and oxynitrides", "design": {"base": "Si", "second": "P", "second_percent": 18, "third": "Al", "third_percent": 28, "fourth": null, "fourth_percent": 0, "nitrogen": 0}, "nominal_atomic_percent": {"Al": 9.49, "O": 66.1, "P": 6.1, "Si": 18.31}, "method": "One cell of this glass, which learned potentials quenched from the melt and DFT then relaxed. One cell's values scatter about the glass's. Springs kept the hot anions from pairing. So fast a quench leaves more disorder than a real glass has, and the composition may really crystallise or unmix. VASP then calculated the cells in r²SCAN+rVV10 at one k-point, without spin. A cell counts as relaxed if no force is over 0.15 eV/Å. A learned potential proposes how the ions follow a strain or a field, and directions in which it slides are pinned. That can leave one cell's modulus a fifth too high. The moduli are Voigt's averages, an upper bound. Neighbours are counted within 1.32 times the cation's usual distance to its three nearest anions, and their means are over the cations. The mean bond length averages each kind of bond's median. The formation energy is from the elements' crystals and molecules, whose runs had their own cutoff and k-meshes, with no correction. The electrons' responses are plain r²SCAN's. The spectrum is of independent electrons on a finer mesh, with the empty bands raised by HSE06's shift. Tauc's line is fitted where α is 30,000 to 200,000 per cm, and no gap is given where it ends well below the cells' lowest transitions. The index is at 633 nm, from ε∞ in a finite field, with that spectrum's dispersion.", "check_against_measurements": {"summary": "Against measurements on dense films and bulk glasses of oxides and oxynitrides, this method's mean error, and its root-mean-square error in a change, were: density 1% low and 5% (45 cases); Young's modulus 18% low and 21% (29 cases); index 1% high and 3% (34 cases); dielectric constant κ 3% low and 37% (76 cases); Tauc gap 13% low and 23% (31 cases, and 1 with no value). Over amorphous materials of all sorts, they were 1% high and 2% for 50 bond lengths, and 1% high and 13% for 53 coordination numbers. No formation energy or thermal conductivity was compared.", "properties": {"density": {"bar": "met", "least_change_taken_as_resolved": "12%"}, "Young's modulus": {"bar": "missed, with an error in a change of 21% (23% among films), against a bar of 11% and 64% for predicting no change", "least_change_taken_as_resolved": "26%"}, "refractive index": {"bar": "missed, with an error in a change of 4.1% among films, against a bar of 3.5% and 19% for predicting no change", "least_change_taken_as_resolved": "7%"}, "dielectric constant κ": {"bar": "missed, with an error in a change of 37% (45% among films), against a bar of 15% and 90% for predicting no change", "least_change_taken_as_resolved": "57%"}, "Tauc gap": {"bar": "missed, with an error in a change of 23%, against a bar of 9% and 39% for predicting no change", "least_change_taken_as_resolved": "26%"}, "mean bond length": {"bar": "missed, with an error in a change of 2.7% among films, against a bar of 2% and 22% for predicting no change", "least_change_taken_as_resolved": "4%"}, "mean coordination number": {"bar": "missed, with an error in a change of 13% (15% among films), against a bar of 10% and 69% for predicting no change", "least_change_taken_as_resolved": "17%"}}}, "atoms_in_the_cell": {"Al": 9, "O": 67, "P": 7, "Si": 18}, "density_g_per_cm3": 2.356, "youngs_modulus_gpa": 72.348, "mean_coordination": 4.088, "mean_bond_length_angstrom": 1.649, "formation_energy_ev_per_atom": -2.87, "static_dielectric_constant": 4.338, "refractive_index": 1.492, "tauc_gap_ev": 7.104, "bulk_modulus_gpa": 39.588, "shear_modulus_gpa": 30.261, "electronic_dielectric_constant": 2.201, "hse06_gap_between_levels_at_gamma_ev": 6.245, "failures": [], "structure_from_the_learned_potential": {"cubic_cell_side_angstrom": 11.298, "positions_angstrom": {"Al": [[7.959, 8.289, 9.12], [0.32, 7.484, 6.241], [5.551, 8.174, 11.135], [1.392, 1.446, 6.797], [5.272, 10.543, 4.956], [10.119, 2.236, 5.191], [7.02, 8.32, 3.557], [0.154, 3.273, 8.483], [8.673, 6.161, 5.512]], "O": [[1.697, 5.335, 3.857], [7.767, 2.485, 0.335], [3.761, 2.066, 0.767], [4.782, 6.991, 1.135], [6.264, 3.748, 2.067], [8.443, 2.681, 5.218], [11.016, 1.855, 9.371], [7.523, 10.023, 9.149], [5.541, 7.399, 3.499], [8.659, 6.247, 9.207], [3.955, 4.538, 8.984], [6.035, 3.813, 4.725], [5.022, 0.486, 2.322], [2.221, 1.039, 5.367], [10.982, 0.161, 1.706], [11.131, 2.253, 6.615], [1.87, 2.957, 7.783], [3.66, 10.31, 4.405], [6.01, 9.376, 5.996], [5.491, 0.784, 5.691], [7.696, 5.008, 6.273], [5.231, 9.647, 9.921], [9.589, 6.367, 0.327], [10.159, 11.021, 8.045], [6.656, 2.672, 7.104], [1.11, 7.681, 4.643], [9.38, 5.65, 3.985], [8.803, 3.914, 2.28], [7.473, 0.142, 1.625], [4.218, 2.233, 7.582], [10.857, 7.591, 2.2], [4.216, 2.65, 3.231], [9.904, 9.721, 3.333], [7.808, 7.715, 5.093], [3.05, 7.316, 2.915], [8.691, 9.677, 6.555], [6.416, 10.032, 3.564], [3.361, 6.751, 5.211], [5.084, 6.926, 9.947], [11.143, 9.087, 6.739], [8.188, 8.038, 2.341], [2.643, 0.864, 2.748], [10.332, 0.8, 4.279], [4.455, 5.261, 3.008], [0.891, 6.327, 0.238], [1.58, 6.385, 6.896], [10.133, 4.352, 8.041], [9.793, 9.384, 0.67], [10.954, 5.0, 2.106], [7.436, 5.034, 0.136], [5.772, 9.401, 1.127], [1.067, 10.497, 3.792], [9.63, 8.667, 8.67], [11.237, 6.625, 9.027], [2.487, 6.591, 9.667], [3.344, 4.594, 6.493], [10.029, 6.596, 6.675], [0.942, 4.341, 9.714], [9.192, 0.425, 10.997], [0.179, 10.76, 10.387], [7.225, 7.735, 7.657], [1.373, 0.223, 8.045], [3.996, 6.736, 7.58], [5.743, 0.251, 8.242], [6.508, 0.494, 10.546], [7.387, 7.682, 10.737], [10.66, 3.479, 3.994]], "P": [[9.928, 9.619, 7.518], [2.15, 6.697, 4.089], [3.87, 1.559, 2.125], [6.204, 10.712, 9.458], [9.956, 4.486, 3.161], [3.045, 6.099, 6.575], [4.525, 6.748, 2.582]], "Si": [[10.939, 6.351, 1.2], [3.366, 3.55, 7.837], [5.285, 3.854, 3.322], [8.236, 6.267, 10.806], [5.567, 1.475, 7.113], [7.583, 3.808, 1.191], [1.069, 5.886, 9.974], [2.418, 0.005, 4.169], [3.952, 6.178, 9.182], [7.254, 3.52, 5.836], [9.644, 8.683, 2.132], [7.352, 8.678, 6.404], [6.13, 10.636, 2.04], [10.42, 10.848, 0.311], [10.907, 11.016, 3.299], [0.114, 0.364, 9.019], [10.004, 5.895, 8.272], [7.772, 0.891, 0.224]]}}, "structure_relaxed_by_dft": {"cubic_cell_side_angstrom": 11.281, "positions_angstrom": {"Al": [[7.94, 8.268, 9.108], [0.324, 7.476, 6.239], [5.539, 8.175, 11.122], [1.392, 1.463, 6.777], [5.267, 10.521, 4.951], [10.096, 2.23, 5.18], [7.015, 8.307, 3.542], [0.147, 3.273, 8.458], [8.669, 6.166, 5.504]], "O": [[1.679, 5.339, 3.823], [7.786, 2.488, 0.338], [3.752, 2.042, 0.761], [4.766, 6.995, 1.129], [6.234, 3.705, 2.061], [8.425, 2.686, 5.205], [10.998, 1.859, 9.358], [7.489, 9.998, 9.116], [5.536, 7.387, 3.489], [8.643, 6.246, 9.201], [3.969, 4.53, 8.961], [6.004, 3.801, 4.721], [5.02, 0.5, 2.338], [2.208, 1.04, 5.346], [10.953, 0.145, 1.714], [11.109, 2.259, 6.602], [1.863, 2.961, 7.769], [3.652, 10.284, 4.408], [6.001, 9.367, 6.002], [5.497, 0.783, 5.674], [7.675, 5.016, 6.25], [5.203, 9.656, 9.917], [9.591, 6.361, 0.318], [10.151, 11.002, 8.043], [6.651, 2.67, 7.101], [1.112, 7.675, 4.644], [9.412, 5.643, 4.001], [8.756, 3.942, 2.311], [7.469, 0.157, 1.632], [4.205, 2.227, 7.546], [10.852, 7.564, 2.21], [4.174, 2.644, 3.224], [9.868, 9.688, 3.335], [7.808, 7.714, 5.074], [3.048, 7.316, 2.914], [8.682, 9.668, 6.558], [6.41, 10.014, 3.565], [3.355, 6.727, 5.192], [5.103, 6.924, 9.925], [11.127, 9.074, 6.739], [8.174, 7.991, 2.324], [2.636, 0.835, 2.733], [10.298, 0.781, 4.29], [4.448, 5.259, 2.99], [0.912, 6.315, 0.239], [1.589, 6.391, 6.892], [10.113, 4.356, 8.024], [9.788, 9.348, 0.666], [10.929, 4.97, 2.086], [7.42, 5.042, 0.162], [5.774, 9.395, 1.13], [1.053, 10.463, 3.793], [9.61, 8.657, 8.669], [11.225, 6.63, 9.018], [2.498, 6.582, 9.631], [3.332, 4.591, 6.478], [10.015, 6.601, 6.674], [0.938, 4.34, 9.687], [9.181, 0.401, 10.974], [0.192, 10.74, 10.375], [7.231, 7.704, 7.637], [1.382, 0.243, 8.028], [4.013, 6.726, 7.557], [5.723, 0.264, 8.242], [6.512, 0.498, 10.524], [7.378, 7.685, 10.734], [10.638, 3.445, 3.965]], "P": [[9.915, 9.602, 7.518], [2.14, 6.691, 4.077], [3.854, 1.548, 2.122], [6.186, 10.701, 9.445], [9.945, 4.478, 3.158], [3.047, 6.096, 6.564], [4.516, 6.745, 2.575]], "Si": [[10.938, 6.331, 1.196], [3.362, 3.546, 7.82], [5.253, 3.841, 3.315], [8.224, 6.267, 10.804], [5.562, 1.472, 7.099], [7.561, 3.803, 1.202], [1.08, 5.884, 9.956], [2.407, 11.271, 4.159], [3.971, 6.173, 9.163], [7.232, 3.523, 5.825], [9.63, 8.647, 2.129], [7.343, 8.663, 6.393], [6.124, 10.633, 2.046], [10.411, 10.815, 0.312], [10.874, 10.981, 3.306], [0.126, 0.369, 9.012], [9.989, 5.9, 8.267], [7.771, 0.892, 0.225]]}}, "run_times": ["melt and quench on the learned potential PET-MAD-S 1.6 (with VASP's single points, to correct its pressure), 6 runs (100 to 103 atoms): 6,150 to 9,181 s each on 4 vCPUs (AMD EPYC).", "r²SCAN+rVV10 relaxation in VASP, 6 runs (100 to 103 atoms): 294 to 727 s each on 16 vCPUs (AMD EPYC).", "r²SCAN response to a field in VASP, 4 runs (100 to 103 atoms): 739 to 1,737 s each on 16 vCPUs (AMD EPYC, Intel Xeon).", "r²SCAN response to a field in VASP (again, by damped steps, as the Born charges had missed their sum rule), 3 runs (100 to 103 atoms): 996 to 2,365 s each on 16 vCPUs (AMD EPYC, Intel Xeon).", "r²SCAN+rVV10 force constants in VASP, 4 runs (100 to 103 atoms): 376 to 969 s each on 16 vCPUs (AMD EPYC, Intel Xeon).", "r²SCAN+rVV10 elastic constants in VASP, 6 runs (100 to 103 atoms): 564 to 1,562 s each on 16 vCPUs (AMD EPYC, Intel Xeon).", "HSE06 levels in VASP, 4 runs (100 to 103 atoms): 152 to 182 s each on 16 vCPUs (AMD EPYC).", "r²SCAN optical spectrum in VASP, 4 runs (100 to 103 atoms): 408 to 757 s each on 16 vCPUs (AMD EPYC, Intel Xeon)."]}